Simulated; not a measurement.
{"formula": "Mg5Zr", "space_group": "P-1", "property": "Bader charges", "method": {"name": "r²SCAN, with Bader's analysis of an all-electron density by linearised augmented plane waves (LAPW), on the structure that was relaxed by PAW", "program": "The DFT code, after a first analysis in the DFT code", "known_error": "LAPW is used since a first analysis by PAW showed a very flat density between the atoms. There a small change of the density can create, remove or multiply the electrons outside the atoms, and the DFT code warns that even a small error or strain can change an atom's charge by over 1 e. We give no figure for LAPW's own error, and these values are for one functional, one volume and one k-mesh, and for its default basis. A larger basis can still change or remove a faint maximum."}, "notes": ["Sites are numbered by element in the order of the structure's list, and are given only where an element's atoms differ by 0.05 e or more.", "A Bader charge is not an oxidation state: in a salt it's usually smaller, and in an alloy it also counts how the atoms share the space.", "Our own script averages the atoms' charges, and gives any maximum of the density on a bond between two like atoms of a non-metal or metalloid to those atoms.", "Electrons between the atoms, as in an electride, count as an atom's unless the density has a maximum there."], "caution": "The crystal's structure or ground state is in some doubt; see the notes after the results.", "structure": {"cell": {"a": 2.988, "b": 6.13, "c": 7.698, "alpha": 77.6, "beta": 81.03, "gamma": 78.03}, "sites": [["Mg", "1a", 0, 0, 0], ["Mg", "2i", 0.0947, 0.1711, 0.3298], ["Mg", "2i", 0.2982, 0.3255, 0.6681], ["Zr", "1e", 0.5, 0.5, 0]], "relaxed_in": "r²SCAN", "starting_structure": "a calculated one from the Alexandria database"}, "values": {"mean_charges_e": {"Mg": 0.64, "Zr": -3.07}, "charges_of_unlike_sites_e": {"Mg1": 1.07, "Mg2": 0.7, "Mg3": 0.37}, "mean_basin_volumes_Å3": {"Mg": 15.6, "Zr": 54.2}, "electrons_outside_the_atoms_per_formula_unit": 0.15}, "ground_state": {"method": "r²SCAN", "program": "dft", "energy_above_hull_meV_per_atom": 43, "magnetic_order": "none"}, "notes_on_the_results": {"notes": ["The density has maxima away from the nuclei, whose 0.15 electrons per formula unit belong to no atom.", "The cell's one such maximum is faint: on the way to a nearby nucleus the density falls by only 0.063%. The charges of a formula unit's atoms add up to the electrons outside the atoms, and so depend on it too.", "No other run in this record confirms LAPW's figures.", "The remaining notes are on the crystal's structure and ground state.", "Another structure of this formula, one from Alexandria in space group P4/mmm, lies 25 meV per atom below the crystal."]}, "run_times": {"this_property": ["r²SCAN single point with Bader charges (6 atoms, 672 k-points): 25 s on 16 vCPUs (Intel Xeon).", "r²SCAN all-electron LAPW single point with Bader charges (6 atoms, 672 k-points): 2.6 min on 4 vCPUs (Intel Xeon).", "Together these used 17 vCPU-minutes."]}}